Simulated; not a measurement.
{"formula": "VPt", "space_group": "Pmma", "property": "magnetic ground state among collinear orders", "method": {"name": "r²SCAN", "program": "dft", "known_error": "On metals of V to Ni other than oxides and halides in our tests, it told rightly whether a magnet has a net moment or is an antiferromagnet in 82 of 96, made strong magnets' net moments 14% too large on average, and gave moments to 13 of 22 that have no magnetic order. Its competing phases and elements may have used any of our builds. Put on one zero, their energies agreed within 0.13 meV per atom in nine of ten, but about one magnetic run in fifty ended in another state."}, "notes": ["The moments are spins alone, and a site's is that within a sphere whose radius is about 0.4 of its atom's shortest bond.", "A label such as V1 counts that element's sites, in the structure's order.", "The values with spin–orbit coupling rest on a further run, with no atom moved and the spins started along c. All the others leave it out.", "A crystal with this formula and space group has been made, but this one began from another, predicted structure, and needn't have the same arrangement of atoms.", "Plain r²SCAN's moments in the antiferromagnetic metals that we tested were about right where the measured ones are large, but 1 to 2 μB too high where those are about 2 μB or less. Plain r²SCAN also gives moments, small or large, to many metals that have no magnetic order."], "caution": "Some of these results are doubtful; see the notes after them.", "values": {"magnetic_order": "antiferromagnetic", "kind_of_order_is_decided_in_this_method": true, "net_moment_μB_per_formula_unit": 0.0, "site_moments_μB": {"V1": [1.37, -1.37], "V2": [1.35, -1.35]}, "with_spin_orbit": {"sizes_of_spin_moments_μB": {"V": 1.33}}, "without_it_on_the_same_k_points": {"sizes_of_spin_moments_μB": {"V": 1.35}}, "list_of_orders": [{"order": "the ground state's order (spins opposed in all of the V1–V1 pairs at 2.70 Å, none of the V1–V2 pairs at 2.72 Å, all of the V2–V2 pairs at 2.79 Å and all of the V1–V2 pairs at 3.86 Å)", "energy_meV_per_magnetic_atom": -70}, {"order": "spins opposed in all of the V1–V1 pairs at 2.70 Å, none of the V1–V2 pairs at 2.72 Å, all of the V2–V2 pairs at 2.79 Å and none of the V1–V2 pairs at 3.86 Å", "energy_meV_per_magnetic_atom": -67}, {"order": "spins opposed in all of the V1–V1 pairs at 2.70 Å, none of the V1–V2 pairs at 2.72 Å, none of the V2–V2 pairs at 2.79 Å and all of the V1–V2 pairs at 3.86 Å", "energy_meV_per_magnetic_atom": -62}, {"order": "parallel spins on V1 with V2 opposed (0.3 to 1.5 μB on V)", "energy_meV_per_magnetic_atom": 0}]}, "structure": {"cell": {"a": 13.382, "b": 2.703, "c": 4.751}, "sites": [["V", "2e", 0.25, 0, -0.0039], ["V", "4i", 0.085, 0, 0.3298], ["Pt", "2f", 0.25, 0.5, 0.4894], ["Pt", "4j", 0.0834, 0.5, 0.832]], "relaxed_in": "r²SCAN", "starting_structure": "a calculated one from the Alexandria database"}, "ground_state": {"method": "r²SCAN", "program": "dft", "energy_above_hull_meV_per_atom": 34}, "notes_on_the_results": {"notes": ["By their coarse meshes of k-points, the list's energies can be several meV off.", "The crystal lies 34 meV per atom above another structure of this formula, one from the Materials Project in space group Pmma too but with its atoms arranged differently.", "Spins are opposed in all of the V1–V1 pairs at 2.70 Å and in all of the V2–V2 pairs at 2.70 Å.", "This is the lowest state found from 37 collinear starts. The list's distances and energies, per V, are from rougher runs with fewer k-points, on one structure close to the final one. With the two compared states relaxed and with the full k-points, this state lies 56 meV per V below parallel spins. The list leaves out further states, from −47 up."]}}